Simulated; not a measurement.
{"formula": "FeCH3PO3·H2O", "space_group": "P2_1", "property": "altermagnetism and spin splitting", "method": {"name": "r²SCAN+rVV10", "program": "dft", "known_error": "Its classing of a given order agreed with a second analysis for all 137 antiferromagnets in our tests, and r²SCAN overstated the largest splitting by 40% in the one metal that we set against photoemission (Yang et al., arXiv:2405.12575)."}, "notes": ["These values belong to the calculated collinear order, which may well not be the real one, and another order would have others.", "A mean splitting is over a k-mesh with points where symmetry allows no splitting, which in our tests made it typically 5% too low, and can hide most of a small one.", "The remaining notes are on the crystal's structure and ground state.", "Without a U, the gap in r²SCAN+rVV10 of a compound with moments on an open d shell can be several times too narrow.", "r²SCAN+rVV10 can choose the wrong magnetic order, or give one to a crystal that really has none."], "caution": "Some of these results are doubtful; see the notes after them.", "structure": {"cell": {"a": 5.662, "b": 4.751, "c": 8.596, "beta": 90.47}, "sites": [["Fe", "2a", 0.2458, 0, 0.4737], ["H", "2a", 0.0804, 0.4263, 0.9465], ["H", "2a", 0.0866, 0.3939, 0.2861], ["H", "2a", 0.2536, 0.1203, 0.9115], ["H", "2a", 0.3571, 0.4511, 0.2976], ["H", "2a", 0.3925, 0.444, 0.9623], ["C", "2a", 0.2458, 0.3485, 0.8986], ["P", "2a", 0.2614, 0.4364, 0.697], ["O", "2a", 0.0533, 0.287, 0.6106], ["O", "2a", 0.2401, 0.3025, 0.2835], ["O", "2a", 0.2543, 0.7526, 0.6782], ["O", "2a", 0.4868, 0.2978, 0.6288]], "relaxed_in": "r²SCAN+rVV10", "starting_structure": "a calculated one from the Materials Project"}, "values": {"is_altermagnet": true, "largest_spin_moment_within_a_sphere_μB": 3.37, "wave_type": "d", "mean_splitting_in_the_top_1_eV_of_filled_states_eV": 0.004, "mean_splitting_in_the_bottom_1_eV_of_empty_states_eV": 0.005, "largest_splitting_in_those_filled_states_eV": 0.01, "is_clearly_below_other_sorts_of_order": false, "best_other_order_less_best_altermagnet_meV_per_magnetic_atom": null}, "ground_state": {"method": "r²SCAN+rVV10", "program": "dft", "energy_above_hull_meV_per_atom": 44, "magnetic_order": "antiferromagnetic"}, "notes_on_the_results": {"notes": ["In the calculated order, spins are opposed in all of the Fe–Fe pairs at 3.69 Å and in all at 3.76 Å. The real crystal's pattern can be another.", "It is an altermagnet, of d-wave type. No translation or inversion takes one spin's atoms to the other's, but a twofold screw rotation does. So the two spins' bands are split, with a sign that changes across two surfaces through Γ. Of the orders that were searched, the best that isn't an altermagnet came out no higher than it. That compares the best order of each sort on the structure and k-points of the search's rougher runs, and so leaves out what each gains by relaxing. An order that alternates from cell to cell is no altermagnet. For each of the 7 distinct ways to double the cell, the one that is most like this order was also run, with no atom moved from this order's own relaxed structure. The lowest of those, which alternates across the (001) planes, lies within 0.5 meV per Fe of it, which is too close to rank.", "The splittings leave out spin–orbit coupling, and are between each band and the same band of the other spin at its k-point. The largest splitting found in the top 1 eV of the filled states is 0.010 eV, between −0.02 and −0.01 eV from the valence top, at a point near k = (0.25, 0.29, −0.25). Bands are paired in order of energy, which understates a splitting where they cross. Here k is in the reciprocal axes of the conventional cell.", "Its class and wave type belong to the distorted crystal, and can be others in space group Pc, with which the relaxation began.", "The remaining notes are on the crystal's structure and ground state.", "The crystal's relaxation began in space group Pc with 24 atoms in the primitive cell, and didn't keep that symmetry."]}, "run_times": {"this_property": ["r²SCAN+rVV10 single point, 8 runs (spin-polarised): from 24 s (24 atoms, 96 k-points) to 49 s (48 atoms, 48 k-points) on 16 vCPUs (AMD EPYC), summing to 4.9 min."]}}